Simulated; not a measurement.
{"formula": "Cs3Y2PaSe6", "space_group": "C2/m", "property": "relaxed structure and formation energy", "method": {"name": "r²SCAN+rVV10", "program": "dft", "known_error": "On compounds of Pa to Cm in our tests, with or without rVV10, it missed over 50 measured formation enthalpies by 0.07 to 0.08 eV per atom and 147 volumes by 2.2% on average. Its competing phases and elements may have used any of our builds. Put on one zero, their energies agreed within 0.13 meV per atom in nine of ten, but about one magnetic run in fifty ended in another state."}, "notes": ["A learned potential took the relaxation's first steps, and DFT finished it. No distortion of lower symmetry was looked for, except any that an order of spins or orbitals brings, so the crystal may be unstable against one.", "The values with spin–orbit coupling rest on a further run, with no atom moved and the spins started along c. All the others leave it out. With Pa to Cm we haven't tested the coupling's effect on the formation energy against measurement, and it can differ much between functionals and between programs.", "The hull is built from a list of measured and predicted phases of these elements, in the same method. Most of those were relaxed by a learned potential and then loosely by DFT, which in a few left the potential's cell as it was.", "In our tests the cohesive energies of 22 transition metals missed by 0.4 eV per atom on average, and a compound carries its elements' errors in proportion.", "In our tests the cohesive energies of Th to Cm missed by up to 1 eV per atom.", "The states at the Fermi level are averaged over about 0.1 eV.", "A label such as Cs1 counts that element's sites, in the structure's order.", "The formation energy is relative to bcc Cs, hcp Y (ferromagnetic in r²SCAN+rVV10, unlike the real metal; the moments lower that metal by about 40 meV per Y atom), tetragonal Pa and trigonal Se.", "Our list of phases has no other structure of this formula, so none was compared.", "Few compounds of Pa have been made, so a missing competing phase is likelier than usual.", "A partly filled 5f shell has several states in r²SCAN, and a calculation can end in one that is up to 0.1 eV per atom above the lowest, with another gap and another ranking of the magnetic orders.", "The moments on protactinium are the spins alone, without the orbital moment, which opposes the spin and is usually as large or larger. The real moments on protactinium, and their order, may be quite different, or they may vanish.", "Protactinium has no stable isotope, so this crystal is radioactive.", "r²SCAN puts the filled 5f levels of protactinium too high and the empty ones too low, which can close a gap.", "r²SCAN+rVV10 can give a metal moments that are too large, or that the real one lacks, and can choose the wrong order."], "values": {"formation_energy_eV_per_atom": -1.867, "energy_above_hull_meV_per_atom": 16, "cohesive_energy_eV_per_atom": 4.71, "band_gap_eV": 0.0, "states_at_fermi_level_per_eV_per_atom": 0.49, "unenhanced_sommerfeld_coefficient_mJ_per_K2_per_mol_of_atoms": 1.16, "density_g_per_cm3": 5.51, "volume_Å3_per_atom": 32.19, "magnetic_order": "antiferromagnetic", "kind_of_order_is_decided_in_this_method": true, "net_moment_μB_per_formula_unit": 0.0, "formation_energy_with_spin_orbit_eV_per_atom": -1.866, "band_gap_with_spin_orbit_eV": 0.0, "states_at_fermi_level_with_spin_orbit_per_eV_per_atom": 0.56, "dimensions_of_bonding": 3, "is_polar": false, "nearest_neighbours_Å": {"Y–Se": 2.89, "Pa–Se": 2.91, "Cs–Se": 3.55}, "neighbours": {"Cs1": "6 Se (2 at 3.55 and 4 at 3.56 Å)", "Cs2": "6 Se (2 at 3.55, 2 at 3.56 and 2 at 3.57 Å)", "Y": "6 Se (2 at 2.89 and 4 at 2.90 Å) [YSe₆ octahedron, angles 86 to 93°]", "Pa": "6 Se at 2.91 Å [PaSe₆ octahedron, angles 86 to 94°]", "Se1": "2 Y at 2.90 Å, 1 Pa at 2.91 Å and 3 Cs (1 at 3.55 and 2 at 3.57 Å)", "Se2": "2 Y at 2.89 and 2.90 Å, 1 Pa at 2.91 Å and 3 Cs (1 at 3.55 and 2 at 3.56 Å)"}, "lowest_mixture_of_other_formulas": [{"formula": "CsYSe2", "space_group": "R-3m", "share_of_atoms": 0.667, "formation_energy_eV_per_atom": -2.045, "structure_is_by_analogy": true}, {"formula": "Cs2PaSe3", "space_group": "C2/m", "share_of_atoms": 0.2, "formation_energy_eV_per_atom": -1.623, "structure_is_by_analogy": true}, {"formula": "CsPa3Se4", "space_group": "P6_3/mmc", "share_of_atoms": 0.133, "formation_energy_eV_per_atom": -1.463, "structure_is_by_analogy": true}], "energy_above_that_mixture_meV_per_atom": 16}, "structure": {"cell": {"a": 7.313, "b": 12.662, "c": 8.692, "beta": 106.28}, "sites": [["Cs", "2a", 0, 0, 0], ["Cs", "4g", 0, 0.3332, 0], ["Y", "4h", 0, 0.1673, 0.5], ["Pa", "2d", 0, 0.5, 0.5], ["Se", "4i", 0.2277, 0, 0.6887], ["Se", "8j", 0.2307, 0.3328, 0.689]], "relaxed_in": "r²SCAN+rVV10", "before_relaxation": {"source": "a calculated one from the Alexandria database", "space_group": "C2/m", "cell": {"a": 7.383, "b": 12.788, "c": 8.767, "beta": 106.29}, "sites": [["Cs", "2a", 0, 0, 0], ["Cs", "4g", 0, 0.3321, 0], ["Y", "4h", 0, 0.1665, 0.5], ["Pa", "2d", 0, 0.5, 0.5], ["Se", "4i", 0.2307, 0, 0.6875], ["Se", "8j", 0.2282, 0.334, 0.687]]}}, "notes_on_the_results": {"notes": ["Through its 6 Se, Y shares edges with 3 Y and 3 Pa. Through its 6 Se, Pa shares edges with 6 Y. That count leaves out Cs."]}, "run_times": {"relaxation_and_ground_state": ["The learned potential PET-MAD, first guess at the structure, which DFT may not use (12 atoms): 15 s on 4 vCPUs (AMD EPYC).", "r²SCAN+rVV10 single point (12 atoms, 30 k-points, spin-polarised): 22 s on 4 vCPUs (AMD EPYC).", "r²SCAN+rVV10 single point, 13 runs: from 9 s (12 atoms, 135 k-points, light settings) to 1.7 min (24 atoms, 72 k-points, spin-polarised, light settings) on 16 vCPUs, summing to 9.8 min.", "r²SCAN+rVV10 relaxation (12 atoms, 100 k-points, spin-polarised, 5 steps): 56 s on 16 vCPUs (Intel Xeon).", "r²SCAN+rVV10 single point with band energies (24 atoms, 147 k-points, bands at 114 k-points, spin-polarised): 6.6 min on 16 vCPUs (Intel Xeon).", "r²SCAN+rVV10 single point with density of states (24 atoms, 30 k-points, 240-point k-mesh for the density of states, spin-polarised): 1.7 min on 16 vCPUs (Intel Xeon).", "r²SCAN+rVV10+SOC single point with density of states (24 atoms, 30 k-points, 240-point k-mesh for the density of states): 3.4 min on 16 vCPUs (Intel Xeon).", "Together these used 6.0 vCPU-hours."]}}